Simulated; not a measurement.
{"formula": "KSc2F7", "space_group": "Cmmm", "property": "point defect", "of": {"defect": "interstitial K"}, "method": {"name": "HSE06 supercell at one k-point, with the atoms held where r²SCAN left them after a search in PBEsol, and corrected for its size", "program": "VASP 6.6.1, with our DFT code for the band gap and the permittivities, and pydefect 0.10.1 for the correction"}, "notes": ["Charges from +1 to −1 were calculated, in a supercell of 60 atoms whose images lie 10.2 Å apart. There, at one mean-value k-point, away from Γ, VASP relaxed six defect structures with PBEsol, and then, with r²SCAN, the best at each charge that the defect held. A relaxation stops, often at its first step in the second functional, once it is predicted to gain under 4 meV more in the first or 8 meV in the second, and that gain is counted. One that runs out of steps may have up to 50 meV left. The size correction (after Kumagai and Oba) uses a static permittivity of 7.5 to 11.6 by axis.", "Only its likeliest places were calculated, so a lower one may have been missed. Only the nearest neighbours are listed, so longer bonds may be left out.", "The remaining notes are on the crystal's structure and ground state.", "The gap of a halide in r²SCAN is typically 25 to 35% too narrow, by our tests."], "caution": "Some of these results are doubtful; see the notes after them.", "values": {"host_band_gap_eV": 8.34, "stable_charges": [1, 0], "further_charges_may_be_stable": true, "transition_levels": [{"charges": "+1/0", "above_valence_band_eV": null, "below_conduction_band_eV": null}]}, "structure": {"cell": {"a": 6.525, "b": 10.59, "c": 4.043}, "sites": [["K", "2a", 0, 0, 0], ["Sc", "4j", 0, 0.3068, 0.5], ["F", "2c", 0.5, 0, 0.5], ["F", "4i", 0, 0.2968, 0], ["F", "8q", 0.1893, 0.1444, 0.5]], "relaxed_in": "r²SCAN", "starting_structure": "a calculated one from the Materials Project"}, "ground_state": {"method": "r²SCAN", "program": "our DFT code", "energy_above_hull_meV_per_atom": 0, "magnetic_order": "none"}, "notes_on_the_results": {"notes": ["VASP then ran HSE06 on two of the defect's structures and on the perfect cell, with the atoms held. Those are the states that were stable in r²SCAN or might become so, and the hybrid hasn't tested any other charge. The valence-band top is the perfect cell's highest level, moved by r²SCAN's step from its k-point to the true top, and the gap of 8.3 eV is HSE06's by our DFT code.", "As the Fermi level rises through the gap, the defect's charge goes from +1 to 0. (+1/0) isn't settled: at a charge of 0, the study in r²SCAN, with self-interaction taken out, traps its electron, and the hybrid binds it less than that study does, and by under 0.6 eV if at all, on a structure from that study. It isn't known whether the defect can turn negative.", "Counting from the valence-band top, the study from r²SCAN's energies, in the same gap, has (+1/0) at 6.82 eV. That study's energy at a charge of 0 isn't plain r²SCAN's, whose self-interaction tends to spread a carrier. The trapped electron's energy is taken from its orbital, as calculated in the same structure without that carrier.", "At a charge of +1, it has 8 F at 2.62 to 2.73 Å and 1 K at 2.94 Å, and one K atom has moved 1.5 Å away from it.", "With self-interaction taken out, the study in r²SCAN traps an electron 1.52 eV from the conduction-band bottom, at a charge of 0. Methods can differ by half an eV or more on such a carrier, even on one structure.", "These further numbers aren't settled. A state at a charge of 0 isn't counted, since a carrier is bound less than in r²SCAN with its self-interaction taken out. If it is counted, then by HSE06's own states, at +1 and 0, (+1/0) lies 0.06 eV below the conduction-band bottom.", "No starting structure put a second electron into the first one's distortion, so a state with two may lie lower than any here, which would deepen its level or add one.", "HSE06 often makes so wide a gap too narrow, by a few tenths of an eV or, in the widest, by over 2 eV, so levels may lie further from one edge or both than is given, and one just inside the true gap may be missed."], "on_the_method": {"known_error": "This sort of defect wasn't checked systematically, but donors' levels deeper than 0.1 eV were 0.3 eV from measured ones on average, and anion vacancies' 0.5 eV."}}, "run_times": {"this_property": ["Our DFT code, r²SCAN single point (10 atoms, 72 k-points): 8 s on 4 vCPUs (Intel Xeon).", "Our DFT code, HSE06 single point with band energies (10 atoms, 45 k-points, bands at 3 k-points): 15 s on 16 vCPUs (Intel Xeon).", "Our DFT code, r²SCAN single point with band energies (10 atoms, 175 k-points, bands at 4 k-points): 14 s on 4 vCPUs (Intel Xeon).", "Our DFT code, r²SCAN DFPT Γ-point phonons, permittivity and Born charges with their ground state (10 atoms, 72 k-points, further k-points of its own for the field's response): 17 s on 16 vCPUs (AMD EPYC).", "pydefect, finite-size charge corrections, 14 runs: 2 to 3 s each on 4 vCPUs, summing to 33 s.", "Its runs, timed or not, include those on the perfect crystal, and the semilocal search for the defect's structures."]}}